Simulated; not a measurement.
{"formula": "CdBeS2", "space_group": "Pmc2_1", "property": "elastic stiffness", "method": {"name": "r²SCAN, from the stresses under strains of about 1% with the atoms relaxed, at 0 K", "program": "dft", "known_error": "In our tests of r²SCAN on semiconductors and insulators without moments, the bulk modulus was typically 6% from the measured one (167 crystals), and the shear modulus 4%, mostly too high (57)."}, "notes": ["The constants are the independent ones, in Voigt's notation, with x along a and y in the plane of a and b.", "The first three moduli are a polycrystal's, as Hill's means of Reuss's and Voigt's bounds, and they give the sound speeds and the Debye temperature. The hydrostatic bulk modulus is a single crystal's, in the limit of zero pressure. The minimum conductivity is Cahill's estimate of what vibrations alone would carry in the same solid fully disordered, at high temperature, and isn't the crystal's.", "An elastically stable crystal can still have unstable vibrations.", "The remaining notes are on the crystal's structure and ground state.", "The gap in r²SCAN is typically 20 to 30% too narrow, by our tests."], "values": {"bulk_modulus_GPa": 74.7, "shear_modulus_GPa": 32.1, "young_modulus_GPa": 84.3, "poisson_ratio": 0.31, "elastically_stable": true, "elastic_constants_GPa": {"C11": 110, "C12": 49.7, "C13": 38.7, "C22": 132, "C23": 55.7, "C33": 149, "C44": 31.3, "C55": 26.9, "C66": 24.5}, "density_g_per_cm3": 4.0, "hydrostatic_bulk_modulus_GPa": 73.9, "bulk_modulus_bounds_GPa": [73.9, 75.5], "shear_modulus_bounds_GPa": [31.2, 33.0], "universal_anisotropy_index": 0.31, "bulk_over_shear_modulus": 2.33, "young_moduli_along_x_y_z_GPa": [89.3, 98.8, 122], "linear_compressibilities_along_x_y_z_per_TPa": [6.07, 3.7, 3.76], "longitudinal_sound_speed_km_per_s": 5.42, "transverse_sound_speed_km_per_s": 2.83, "mean_sound_speed_km_per_s": 3.17, "debye_temperature_K": 352, "minimum_lattice_thermal_conductivity_W_per_m_K": 0.86}, "structure": {"cell": {"a": 3.695, "b": 6.698, "c": 6.224}, "sites": [["Cd", "2a", 0, 0.1755, 0], ["Be", "2b", 0.5, 0.3453, 0.4942], ["S", "2a", 0, 0.193, 0.4058], ["S", "2b", 0.5, 0.3787, 0.8335]], "relaxed_in": "r²SCAN", "starting_structure": "a calculated one from the Alexandria database"}, "ground_state": {"method": "r²SCAN", "program": "dft", "energy_above_hull_meV_per_atom": 63, "magnetic_order": "none"}, "run_times": {"this_property": ["r²SCAN relaxation in a fixed cell for the elastic constants, 6 runs (8 atoms, 128 k-points): from 5 s to 10 s (both of those: 4 steps) on 16 vCPUs (AMD EPYC), summing to 51 s.", "r²SCAN relaxation in a fixed cell for the elastic constants (8 atoms, 128 k-points, 3 steps): 7 s on 4 vCPUs (AMD EPYC).", "Together these used 14 vCPU-minutes."]}}